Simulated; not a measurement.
{"formula": "CsNaTiO3", "space_group": "Cmcm", "property": "point defect", "of": {"defect": "Mg on Na's site"}, "method": {"name": "HSE06 supercell at one k-point, with the atoms held where r²SCAN left them after a search in PBEsol, and corrected for its size", "program": "VASP 6.6.1, with our DFT code for the band gap and the permittivities, and pydefect 0.10.1 for the correction"}, "notes": ["Charges from +1 to −1 were calculated, in a supercell of 72 atoms whose images lie 11.2 Å apart. There, at one mean-value k-point, away from Γ, VASP relaxed ten defect structures with PBEsol, and then, with r²SCAN, the best at each charge that the defect held. A relaxation stops, often at its first step in the second functional, once it is predicted to gain under 4 meV more in the first or 8 meV in the second, and that gain is counted. One that runs out of steps may have up to 50 meV left. The size correction (after Kumagai and Oba) uses a static permittivity of 7.4 to 16.1 by axis.", "Only the nearest neighbours are listed, so longer bonds may be left out.", "In such a compound of Ti, HSE06's gap may be too wide as well as too narrow, and the levels' depths err with it.", "The remaining notes are on the crystal's structure and ground state.", "In a wide-gap oxide of Ti, V, Nb, Ta, Mo or W, the gap in r²SCAN is typically 0 to 15% below the measured edge of absorption, by our tests."], "caution": "Some of these results are doubtful; see the notes after them.", "values": {"host_band_gap_eV": 5.16, "stable_charges": [1, 0], "further_charges_may_be_stable": true, "transition_levels": [{"charges": "+1/0", "above_valence_band_eV": 4.52, "below_conduction_band_eV": 0.64}]}, "structure": {"cell": {"a": 6.007, "b": 11.207, "c": 5.627}, "sites": [["Cs", "4c", 0, 0.2317, 0.25], ["Na", "4c", 0, 0.9265, 0.25], ["Ti", "4c", 0, 0.5484, 0.25], ["O", "4c", 0, 0.7045, 0.25], ["O", "8e", 0.2885, 0, 0]], "relaxed_in": "r²SCAN", "starting_structure": "a calculated one from the Materials Project"}, "ground_state": {"method": "r²SCAN", "program": "our DFT code", "energy_above_hull_meV_per_atom": 0, "magnetic_order": "none"}, "notes_on_the_results": {"notes": ["VASP then ran HSE06 on two of the defect's structures and on the perfect cell, with the atoms held. Those are the states that were stable in r²SCAN or might become so, and the hybrid hasn't tested any other charge. The valence-band top is the perfect cell's highest level, moved by r²SCAN's step from its k-point to the true top, and the gap of 5.2 eV is HSE06's by our DFT code.", "As the Fermi level rises through the gap, the defect's charge goes from +1 to 0. (+1/0) lies 4.52 eV above the valence-band top and 0.64 eV below the conduction-band bottom. No negative state was found to be stable in the gap (but no starting structure put a second electron into the first one's distortion).", "Counting from the valence-band top, the study from r²SCAN's energies, in the same gap, has (+1/0) at 4.18 eV. That study's energy at a charge of 0 isn't plain r²SCAN's, whose self-interaction tends to spread a carrier. The trapped electron's energy is taken from its orbital, as calculated in the same structure without that carrier.", "At a charge of +1, it has 5 O at 2.16 to 2.19 Å, where Na had 5 O at 2.38 to 2.49 Å. At a charge of 0, with one unpaired electron and 84% of the atoms' spin on one Ti, it has 5 O at 2.10 to 2.22 Å, where Na had 5 O at 2.38 to 2.49 Å.", "With self-interaction taken out, the study in r²SCAN traps an electron 0.98 eV from the conduction-band bottom, at a charge of 0. Methods can differ by half an eV or more on such a carrier, even on one structure.", "At a charge of −1 the extra electrons spread widely from each of the search's usual starting structures that settled in PBEsol, whose conduction band lies too low. So four distorted starting structures were relaxed again at a k-point where that band lies 0.17 eV higher. None gave a settled structure with those electrons localised in the gap. A DX centre isn't ruled out."], "on_the_method": {"known_error": "Twenty donors' levels were 0.13 eV from measured ones on average, but the eight deeper than 0.1 eV were 0.3 off and the worst 1.2."}}, "run_times": {"this_property": ["Our DFT code, r²SCAN single point (12 atoms, 48 k-points): 11 s on 4 vCPUs (Intel Xeon).", "Our DFT code, HSE06 single point with band energies, 2 runs (12 atoms, 36 k-points, bands at 1 k-point): 20 s each on 16 vCPUs (AMD EPYC).", "Our DFT code, r²SCAN single point with band energies (12 atoms, 90 k-points, bands at 4 k-points): 15 s on 4 vCPUs (Intel Xeon).", "Our DFT code, r²SCAN DFPT Γ-point phonons, permittivity and Born charges with their ground state (12 atoms, 48 k-points, further k-points of its own for the field's response): 19 s on 16 vCPUs (AMD EPYC).", "pydefect, finite-size charge corrections, 14 runs: 2 to 4 s each on 4 vCPUs, summing to 41 s.", "Its runs, timed or not, include those on the perfect crystal, and the semilocal search for the defect's structures."]}}